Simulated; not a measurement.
{"subject": "Diffusion of one Al adatom at a B step (with a triangular microfacet), with Ti in every second site of its edge, of Al(111)", "series": ["Al adatoms at a B step (with a triangular microfacet) of Al(111), with a solute in its edge, in which the solute changes"], "substrate": "The cell has Al₉₄Ti₂ and one adatom, in 11.35 × 13.31 Å at 90°, and is 25.5 Å high. It was cut from the fcc crystal (a = 4.014 Å in PBEsol), with close-packed rows along x, and its lowest 48 atoms are held. The slab is the vicinal (3 3 2) face, whose straight steps have no kinks and lie only five or six rows apart. The added element's arrangement is a chosen model, and wasn't compared with others, such as mixed, clustered or misfitted ones. The clean slab was relaxed in each semilocal method, also from one random shake, which found nothing lower by over 0.02 eV. No other reconstruction was tried, whatever the real face does.", "method": {"PBEsol": "Plane-wave PAW in the DFT code, with a cutoff of 420 eV (the middle of a smooth one), 3 × 3 k-points centred on Γ, Gaussian smearing of 0.15 eV extrapolated to zero, and a dipole correction. Sites and saddles were run without spin, unless a test of each found a lower magnetic state. Each site and saddle is converged to 0.03 eV/Å on DFT's own forces, and each saddle's DFT curvature along its path is negative or nearly zero, unless a doubt says otherwise. Forces had an SCF tolerance of 1e-6 eV an atom, which is looser than the default. Each energy had the default, and the program's search for lower electronic states. In a magnetic slab that search keeps the order of the slab's moments.", "r²SCAN+rVV10": "Converged in the same way at its own lattice constant (-0.6%), with a cutoff of 450 eV. Its points began at PBEsol's, and it had no search of its own for other sites or paths.", "RPBE": "Converged in the same way at its own lattice constant (+1.3%), with a cutoff of 420 eV. PBEsol's points didn't give its barriers, so it had a search of its own, from those paths.", "search": "The learned potential PET-MAD-S v1.6.0, corrected to this case's 35 PBEsol points, proposed the structures. From 22 unlike places it found 6 sites and traced 4 paths between sites, and 4 exchanges with one surface atom, of which DFT followed the lowest if it came within about 0.6 eV of the hops. Every energy here is DFT's, but which sites a saddle joins, and the stability of each point in other directions, rest on that corrected potential.", "left_out": "The energies have no zero-point or thermal part, and no spin–orbit coupling. The cell is neutral, and the surface has no defects but those named."}, "known_errors": ["Against 5 measured barriers along steps, r²SCAN+rVV10's median error is 35% (0.27 eV), and against 10 measured Ehrlich–Schwoebel barriers it is 0.15 eV (120% of their mean size), with 0.68 eV the worst. PBEsol's are 39% and 136%, and RPBE's 30% and 98%. Always guessing the median measured value would err by 18% and 0.05 eV (44%), so both miss our marks. It was noticed afterwards that one measured descent probably counts from a trap at the step's brink. Counted so, r²SCAN+rVV10's median error falls to 0.10 eV (85%), which still misses. Real steps have kinks, at which descent can be easier. On flat faces, mostly of metals, r²SCAN+rVV10's barriers have a median error of 26% against 87 measurements, which misses our mark of 20%.", "Against 26 measured adsorption energies of metal atoms, nearly all on metals, r²SCAN+rVV10's median error is 26% (0.53 eV; always guessing the measured median gives 15%), and it binds too strongly in 21. That misses our mark of 10%.", "A harder search from other starts, begun on another potential, was made for 7 random cases of this sort (1 slower one had not ended, and may do worse). It changed none of 27 barriers by over 0.03 eV, and 1 more had a value in only one of the searches. Rearranged structures are only met by chance, and it met one over 0.1 eV below the usual search's lowest in none of those cases.", "In 4 random cases at steps, one more layer with a finer k-mesh and more vacuum changed barriers by a mean of 0.02 eV (4% of their mean size) and at most 0.05 eV, and adsorption energies by a mean of 0.01 eV (1% or less of their mean size) and at most 0.01 eV. It changed one case's Ehrlich–Schwoebel barriers by more, from +0.09 to -0.06 eV by a hop, and from -0.07 to -0.16 by exchange. Wider terraces weren't tried. "], "meanings": "An adsorption energy is from the clean slab and the free atom, and is negative where the atom binds. The terrace's hop runs along the step, between the first and second rows behind the edge's own. A barrier for descending counts from the lowest site at the brink, or from the terrace's if the brink has none. An Ehrlich–Schwoebel barrier is the descent's saddle less that of the terrace's hop. In an exchange the adatom takes the place of an atom of the edge, and pushes it out to the step's foot. Exchange on the terrace and along the foot isn't covered, though on some (100) faces it is the terrace's easier move.", "doubts": ["Some of these results are doubtful; see the notes after them."], "energies_eV": {"barrier for hopping along the step's foot": {"PBEsol": 0.368, "r²SCAN+rVV10": 0.347, "RPBE": 0.344}, "barrier for descending by a hop": {"PBEsol": 0.387, "r²SCAN+rVV10": 0.38, "RPBE": 0.32}, "barrier for descending by exchange": {"PBEsol": 0.0, "r²SCAN+rVV10": 0.009, "RPBE": 0.001}, "adsorption energy at the step's foot": {"PBEsol": -3.816, "r²SCAN+rVV10": -3.7, "RPBE": -3.166}}, "not_found": ["PBEsol has no barrier for hopping on the terrace, as its search found no stable site or no path for that.", "RPBE has no barrier for hopping on the terrace, as its search found no stable site or no path for that."], "agreement_between_methods": ["The barrier for hopping along the step's foot spans 0.024 eV among these 3 methods, or 7% of their mean size.", "The adsorption energy at the step's foot spans 0.650 eV among these 3 methods, or 18% of their mean size.", "Of descent by a hop and descent by exchange, descent by exchange is lower in PBEsol, r²SCAN+rVV10 and RPBE.", "They agree on the sign of each energy that more than one of them gives."], "rates_per_second": {"about": "At 25, 100, 250 and 400 °C, for crossing one copy of that saddle from the site that its barrier counts from, by transition-state theory with no tunnelling or recrossing. Every method takes PBEsol's prefactors, which treat the adatom alone, on a held slab, as a quantum harmonic oscillator. The prefactors haven't been checked against measurements, and an error of 0.1 eV in a barrier changes a rate 49-fold at 25 °C and 5.6-fold at 400 °C.", "hopping along the step's foot": {"prefactor": "2.9e12, 2.9e12, 2.9e12, 2.9e12 (assumed to be that for descending by a hop, so these rates may be tenfold off or more)", "PBEsol": "1.8e6, 3.1e7, 8.3e8, 5.1e9", "r²SCAN+rVV10": "4.0e6, 6.0e7, 1.3e9, 7.3e9", "RPBE": "4.5e6, 6.6e7, 1.4e9, 7.7e9", "fastest_over_slowest": "2.5, 2.1, 1.7, 1.5"}, "descending by a hop": {"prefactor": "2.9e12, 2.9e12, 2.9e12, 2.9e12 (from vibrations of 3.0, 3.7 and 6.6 THz at the site, and 4.0 and 6.2 THz across the saddle)", "PBEsol": "8.4e5, 1.7e7, 5.4e8, 3.7e9", "r²SCAN+rVV10": "1.1e6, 2.2e7, 6.4e8, 4.1e9", "RPBE": "1.1e7, 1.4e8, 2.4e9, 1.2e10", "fastest_over_slowest": "14, 8, 4.4, 3.2"}, "descending by exchange": {"prefactor": "2.9e12, 2.9e12, 2.9e12, 2.9e12 (assumed to be that for descending by a hop, so these rates may be tenfold off or more)", "note": "The barrier is under 3 kT from 25 °C in PBEsol, r²SCAN+rVV10 and RPBE. The motion is then no longer by separate hops, and the rate is only a scale.", "PBEsol": "2.9e12, 2.9e12, 2.9e12, 2.9e12", "r²SCAN+rVV10": "2.1e12, 2.2e12, 2.4e12, 2.5e12", "RPBE": "2.8e12, 2.8e12, 2.8e12, 2.9e12", "fastest_over_slowest": "1.4, 1.3, 1.2, 1.2"}}, "sites_and_saddles_in_PBEsol": {"site at the brink": {"nearest_neighbours_A": "1 Ti at 2.65, 1 Al at 2.68, 1 Al at 2.70", "distance_beyond_the_edge's_row_A": -0.82, "height_over_the_edge's_row_A": 2.02, "most_displaced_atom_of_the_slab": "Al, by 0.13 Å", "adatom's_Bader_charge_e": 0.01, "adatom's_Hirshfeld_moment_muB": 0.0, "change_in_the_work_function_eV": 0.11, "atoms_around_the_adatom_A": "Al 0.00 0.00 0.00; Ti -1.38 1.10 -1.98; Al -0.02 -1.24 -2.38; Al 1.44 1.28 -1.89; Al 2.80 -1.18 -2.22; Al -2.83 -1.20 -2.27"}, "saddle of the descent by a hop": {"nearest_neighbours_A": "1 Ti at 2.62, 1 Al at 2.64", "distance_beyond_the_edge's_row_A": 1.05, "height_over_the_edge's_row_A": 1.76, "most_displaced_atom_of_the_slab": "Ti, by 0.08 Å", "adatom's_Bader_charge_e": 0.03, "adatom's_Hirshfeld_moment_muB": 0.27, "cell's_moment_muB": 0.7, "change_in_the_work_function_eV": 0.08, "adatom's_rough_share_of_the_motion_along_the_path": 0.94, "atoms_around_the_adatom_A": "Al 0.00 0.00 0.00; Ti 1.24 -0.80 -2.17; Al -1.64 -0.71 -1.94; Al -0.16 -3.10 -2.31; Al -0.19 0.65 -3.95; Al 4.07 -0.72 -1.90"}, "saddle of the descent by exchange": {"nearest_neighbours_A": "1 Al at 2.65, 1 Al at 2.66, 1 Ti at 2.69", "distance_beyond_the_edge's_row_A": -0.86, "height_over_the_edge's_row_A": 1.99, "most_displaced_atom_of_the_slab": "Al, by 0.18 Å", "adatom's_Bader_charge_e": 0.02, "adatom's_Hirshfeld_moment_muB": 0.0, "change_in_the_work_function_eV": 0.12, "adatom's_rough_share_of_the_motion_along_the_path": 0.76, "atoms_around_the_adatom_A": "Al 0.00 0.00 0.00; Al 1.30 1.36 -1.87; Al -0.19 -1.22 -2.35; Ti -1.52 1.11 -1.93; Al 2.63 -1.14 -2.15; Al -3.00 -1.17 -2.24"}, "site at the step's foot": {"nearest_neighbours_A": "1 Al at 2.68, 1 Al at 2.70, 1 Ti at 2.71, 1 Al at 2.74, 1 Al at 2.78", "distance_beyond_the_edge's_row_A": 2.33, "height_over_the_edge's_row_A": -0.19, "most_displaced_atom_of_the_slab": "Al, by 0.24 Å", "adatom's_Bader_charge_e": -0.15, "adatom's_Hirshfeld_moment_muB": 0.0, "change_in_the_work_function_eV": 0.07, "atoms_around_the_adatom_A": "Al 0.00 0.00 0.00; Al 0.06 -1.10 -2.44; Al 1.47 1.42 -1.76; Ti -1.33 -2.33 -0.38; Al -1.40 1.45 -1.85; Al 1.51 -2.33 -0.20; Al -2.79 -0.97 -2.25; Al 2.90 -0.98 -2.22; Al 0.06 3.85 -1.51"}, "saddle along the step's foot": {"nearest_neighbours_A": "1 Al at 2.55, 1 Al at 2.63, 1 Al at 2.64, 1 Al at 2.81, 1 Ti at 2.90", "distance_beyond_the_edge's_row_A": 1.79, "height_over_the_edge's_row_A": -0.3, "most_displaced_atom_of_the_slab": "Al, by 0.86 Å", "adatom's_Bader_charge_e": -0.13, "adatom's_Hirshfeld_moment_muB": 0.0, "change_in_the_work_function_eV": 0.02, "adatom's_rough_share_of_the_motion_along_the_path": 0.48, "atoms_around_the_adatom_A": "Al 0.00 0.00 0.00; Al 0.45 -2.44 0.56; Al 0.42 1.99 -1.67; Al -1.11 -0.52 -2.34; Al 1.82 -0.44 -2.10; Ti -2.21 -1.86 -0.24; Al -2.44 1.89 -1.66; Ti 3.07 -1.92 -0.19; Al 0.41 -2.89 -2.31; Al 3.28 1.95 -1.73"}}, "clean_surface": {"work_function_eV": {"PBEsol": 4.0, "r²SCAN+rVV10": 4.02, "RPBE": 3.85}, "largest_Hirshfeld_moment_of_an_atom_muB": {"PBEsol": 0.0, "r²SCAN+rVV10": 1.26, "RPBE": 0.66}}, "free_atom": {"moment_muB": {"PBEsol": 1.0, "r²SCAN+rVV10": 1.0, "RPBE": 1.0}}, "notes_on_the_results": {"doubts": ["The clean slab is magnetic in r²SCAN+rVV10 (up to 1.26 μB on an atom) and RPBE (up to 0.66 μB on an atom), but not in PBEsol. That magnetism may be an error of the functional, which its values then carry."]}, "run_times": ["r²SCAN+rVV10 relaxation of a bulk metal in the DFT code (1 atoms): 7 s on 8 vCPUs (AMD EPYC).", "r²SCAN+rVV10 relaxation of a clean slab (96 atoms): 443 s on 16 vCPUs (AMD EPYC).", "PBEsol relaxation of a bulk metal in the DFT code (1 atoms): 5 s on 8 vCPUs (AMD EPYC).", "PBEsol relaxation of a clean slab, 2 runs (96 atoms): 16 to 18 s each on one H100.", "search for sites and paths on the learned potential PET-MAD-S v1.6.0 (97 atoms): 630 s on 8 vCPUs (AMD EPYC).", "PBEsol single points that steer the search in the DFT code, 6 runs (97 atoms): 13 to 21 s each on one H100.", "search for sites and paths on the learned potential PET-MAD-S v1.6.0, corrected to the DFT points so far, 6 runs (97 atoms): 212 to 888 s each on 8 vCPUs (AMD EPYC, Intel Xeon).", "PBEsol points that settle a minimum, and its search for lower states, in the DFT code, 2 runs (97 atoms): 30 to 31 s each on one H100.", "PBEsol points that settle a saddle, and its search for lower states, in the DFT code, 4 runs (97 atoms): 26 to 43 s each on one H100.", "PBEsol single point of a clean slab, with the search for lower states, in the DFT code (96 atoms): 17 s on one H100.", "PBEsol states of a free atom in the DFT code (1 atoms): 65 s on 8 vCPUs (AMD EPYC).", "PBEsol single points for the adatom's vibrations in the DFT code, 2 runs (97 atoms): 22 to 31 s each on one H100.", "r²SCAN+rVV10 single point of a clean slab, with the search for lower states, in the DFT code (96 atoms): 42 s on one H100.", "r²SCAN+rVV10 states of a free atom in the DFT code (1 atoms): 222 s on 8 vCPUs (AMD EPYC).", "r²SCAN+rVV10 points that settle a minimum, and its search for lower states, in the DFT code, 2 runs (97 atoms): 35 to 36 s each on one H100.", "r²SCAN+rVV10 points that settle a saddle, and its search for lower states, in the DFT code, 4 runs (97 atoms): 40 to 57 s each on one H100.", "RPBE relaxation of a bulk metal in the DFT code (1 atoms): 6 s on 8 vCPUs (AMD EPYC).", "RPBE relaxation of a clean slab, 2 runs (96 atoms): 16 to 24 s each on one H100.", "RPBE single point of a clean slab, with the search for lower states, in the DFT code (96 atoms): 43 s on one H100.", "RPBE states of a free atom in the DFT code (1 atoms): 41 s on 8 vCPUs (AMD EPYC).", "RPBE points that settle a minimum, and its search for lower states, in the DFT code, 2 runs (97 atoms): 35 to 38 s each on one H100.", "RPBE points that settle a saddle, and its search for lower states, in the DFT code, 4 runs (97 atoms): 39 to 47 s each on one H100.", "RPBE single points that steer the search in the DFT code, 2 runs (97 atoms): 14 to 20 s each on one H100."]}